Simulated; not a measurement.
{"formula": "C9H17NO2", "space_group": "P-1", "property": "orbital make-up of the electronic states", "method": {"name": "r²SCAN+rVV10, with Löwdin's projections of the states", "program": "our DFT code", "known_error": "In our tests on 61 crystals, our DFT code and VASP agreed within 0.05 eV on a centre and 1 point on a share nine times in ten, but another choice of orbitals often changes a share by 10 to 60% of itself, and typically moves a centre by 0.1 eV, or by 0.3 for an early metal's d and 0.7 for a metal's p."}, "notes": ["Our DFT code projects the states on free atoms' orbitals, made orthogonal by Löwdin's method, and our own script averages over energy, so counts and shares are approximate.", "A shell's centre is the mean energy of the middle 80% of its filled states, over all its element's atoms, and its marks are the means around their 10% and 90% points. Its count includes its share of the bonds, so a formally empty shell has one too.", "What a shell has below the lowest energy that is counted, as in the 2s bands of N, O and F, is left out, so its count can be short.", "Energies are from the valence-band top, and states are counted down to −12 eV. A shell may have gaps between its marks, so its centre is a mean and needn't be a level. Weight in a distant band can pull a mark far out, and the centre too.", "The shares of the highest filled and the lowest empty state are means over any states that are degenerate with them. Those within 0.3 eV can differ, since a flatter band nearby can outweigh that state.", "The rest of the states lies in shells that aren't named, such as most elements' outer s, or in no orbital, as between the atoms.", "The remaining notes are on the crystal's structure and ground state.", "In a crystal of molecules, the gap in r²SCAN+rVV10 was typically 35 to 45% narrower than by G₀W₀ in our tests."], "structure": {"cell": {"a": 6.587, "b": 7.08, "c": 10.818, "alpha": 79.96, "beta": 73.98, "gamma": 71.24}, "sites": [["C", "2i", 0.0279, 0.1439, 0.3033], ["C", "2i", 0.0909, 0.7419, 0.5762], ["C", "2i", 0.115, 0.9464, 0.7451], ["C", "2i", 0.1646, 0.5133, 0.6014], ["C", "2i", 0.2778, 0.4577, 0.8183], ["C", "2i", 0.3428, 0.8111, 0.7571], ["C", "2i", 0.3468, 0.4181, 0.6746], ["C", "2i", 0.356, 0.6217, 0.8503], ["C", "2i", 0.3718, 0.2668, 0.8974], ["H", "2i", -0.0198, 0.7788, 0.5109], ["H", "2i", 0.0238, 1.0072, 0.8374], ["H", "2i", 0.0196, 0.4633, 0.6539], ["H", "2i", 0.1006, 0.2419, 0.2263], ["H", "2i", 0.0657, 0.2351, 0.9895], ["H", "2i", 0.098, 0.498, 0.8506], ["H", "2i", 0.1399, 0.0766, 0.6779], ["H", "2i", 0.168, 0.0199, 0.3238], ["H", "2i", 0.2328, 0.7948, 0.522], ["H", "2i", 0.2198, 0.4498, 0.5082], ["H", "2i", 0.296, 0.0462, 0.0302], ["H", "2i", 0.309, 0.716, 0.0232], ["H", "2i", 0.3969, 0.256, 0.6688], ["H", "2i", 0.4265, 0.8988, 0.7885], ["H", "2i", 0.4449, 0.7674, 0.662], ["H", "2i", 0.4946, 0.4649, 0.6264], ["H", "2i", 0.4694, 0.4453, 0.148], ["O", "2i", 0.2302, 0.6632, 0.9788], ["O", "2i", 0.4234, 0.8027, 0.1159], ["N", "2i", 0.2327, 0.1759, 0.9772]], "relaxed_in": "r²SCAN+rVV10", "starting_structure": "a measured one from the Crystallography Open Database"}, "values": {"filled_shells": {"C 2p": {"electrons_per_atom": 2.9, "centre_eV": -4.1, "lower_mark_eV": -8.5, "upper_mark_eV": -1.4}, "H 1s": {"electrons_per_atom": 0.7, "centre_eV": -4.61, "lower_mark_eV": -9.6, "upper_mark_eV": -1.4}, "O 2p": {"electrons_per_atom": 4.8, "centre_eV": -2.89, "lower_mark_eV": -7.5, "upper_mark_eV": -0.3}, "N 2p": {"electrons_per_atom": 4.1, "centre_eV": -4.87, "lower_mark_eV": -9.1, "upper_mark_eV": -0.5}}, "shares_within_0.3_eV_of_the_valence_band_top_percent": {"O 2p": 65, "C 2p": 20, "N 2p": 6, "H 1s": 6, "the rest": 3}, "shares_within_0.3_eV_of_the_conduction_band_bottom_percent": {"C 2p": 42, "H 1s": 16, "N 2p": 11, "O 2p": 11, "the rest": 20}, "shares_of_the_highest_filled_state_percent": {"O 2p": 60, "C 2p": 25, "H 1s": 7, "N 2p": 6, "the rest": 3}, "shares_of_the_lowest_empty_state_percent": {"C 2p": 52, "O 2p": 15, "N 2p": 15, "H 1s": 5, "the rest": 13}}, "ground_state": {"method": "r²SCAN+rVV10", "program": "our DFT code", "energy_above_hull_meV_per_atom": 89, "magnetic_order": "none"}, "notes_on_the_results": {"notes": ["The remaining notes are on the crystal's structure and ground state.", "Its volume ends 8% smaller than in the measured structure from which it began. The calculation leaves out thermal and zero-point expansion."]}, "run_times": {"this_property": ["Our DFT code, r²SCAN+rVV10 single point with density of states (58 atoms, 48 k-points, 486-point k-mesh for the density of states): 1.7 min on 16 vCPUs (AMD EPYC)."]}}